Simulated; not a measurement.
{"formula": "TiIr4Zn2Ga", "space_group": "P4/mmm", "property": "Bader charges", "method": {"name": "r²SCAN, with Bader's analysis of the density", "program": "our DFT code", "known_error": "In our tests on over 100 crystals, our DFT code's and VASP's mean charges of an element differed by 0.01 e in the median, and by about 0.3 e at most, in perchlorates, where our DFT code's match a calculation with all the electrons."}, "notes": ["A Bader charge is not an oxidation state: in a salt it's usually smaller, and in an alloy it also counts how the atoms share the space.", "Our own script averages the atoms' charges, and gives any maximum of the density on a bond between two like atoms of a non-metal or metalloid to those atoms.", "Electrons between the atoms, as in an electride, count as an atom's unless the density has a maximum there.", "The values leave out spin–orbit coupling."], "structure": {"cell": {"a": 4.264, "c": 6.082}, "sites": [["Ti", "1a", 0, 0, 0], ["Ir", "4i", 0, 0.5, 0.2538], ["Zn", "1b", 0, 0, 0.5], ["Zn", "1c", 0.5, 0.5, 0], ["Ga", "1d", 0.5, 0.5, 0.5]], "relaxed_in": "r²SCAN", "starting_structure": "a calculated one from the Open Quantum Materials Database"}, "values": {"mean_charges_e": {"Ti": 1.64, "Ir": -0.91, "Zn": 0.58, "Ga": 0.84}, "mean_basin_volumes_Å3": {"Ti": 8.3, "Ir": 18.3, "Zn": 9.6, "Ga": 9.8}}, "ground_state": {"method": "r²SCAN", "program": "our DFT code", "energy_above_hull_meV_per_atom": 0, "magnetic_order": "none"}, "run_times": {"this_property": ["Our DFT code, r²SCAN single point with Bader charges (8 atoms, 768 k-points): 26 s on 4 vCPUs (AMD EPYC)."]}}